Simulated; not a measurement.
{"material": "A free film of rutile (P4₂/mnm) GeO2 with (101) faces, 6 layers of cations thick, in a 2×1 cell, at its crystal's own lattice, with 2 × (O added as a peroxide) on each face of the cell", "series": ["A free film of a compound in the phase rutile (P4₂/mnm) with (101) faces, 6 layers of cations thick, in a 2×1 cell, at its crystal's own lattice, with 2 × (O added as a peroxide) on each face of the cell. What changes is the compound.", "A free film of rutile (P4₂/mnm) GeO2 with (101) faces, 6 layers of cations thick, in a 2×1 cell, at its crystal's own lattice, with both faces ended alike. What changes is the ending."], "method": "Plane-wave PAW DFT in VASP 6.6.1, with static nuclei and a 600 eV cutoff, on a neutral periodic film of Ge24O52 with 14 Å of vacuum and a dipole correction. It was cut from the crystal's r²SCAN+rVV10 structure (indexed on a cell of 4.404, 4.404 and 2.875 Å at 90.0°, 90.0° and 90.0°), with a face of 8.808 × 5.259 Å at 90.0°. Energies are on a 1×3 k-mesh that is shifted off Γ. Levels are on a 2×4 one with Γ, which can miss a band's edge, and so are HSE06's energies, as differences from r²SCAN+rVV10's. One-shot HSE06 is HSE06's energy and levels on r²SCAN+rVV10's orbitals, without self-consistency. There is no vibrational energy, substrate or electrode. The learned potential PET-MAD, with an electrostatic term of ours, relaxed 534 arrangements of a face on 1 cut of the crystal, with the inside held, and then 48 whole films. It also relaxed 3 starts made from the forms that like films take at another thickness or strain, in a smaller cell or in a like compound. With steps from PET-MAD, r²SCAN+rVV10 relaxed 2 structures, and this is the lowest that keeps the phase. The others ended +0.00 eV from it. No larger cell was searched, and no other phase unless this film or a like one fell into it. Its cations were cut only as they can be in the face's smallest cell. Every atom was free, with no symmetry. The other functionals' values are single points on that structure and on its crystal's. By our own marks, a film keeps its phase if at most a twentieth of its middle layers' bonds break, as few are new, and as vectors they lie within 0.35 Å of the crystal's on average. A bond that moves by over 1.2 Å counts as broken.", "known_errors": ["We have no measured energy for this sort of ending.", "The crystals' ionisation energies in HSE06, one-shot or self-consistent, against 9 from photoemission on oxides and GaN: 7% off on average (our mark is 10%), and 3 are too large in size; the changes between them are 71% off (mark 50%), and 24 of 27 go the right way. This missed our marks.", "A search with twice the effort, from another seed, found a lower form, by over 0.02 J/m², in 3 of 34 films with an ending or moved ions that keep their phase. The largest gain was 0.09 J/m², or 8% of their mean surface energy.", "The records give the forms so found, but a film with no such start may have missed as much.", "In PBEsol, Quantum ESPRESSO's energies for each area differ from VASP's by 1.1% on average, in 82 of our bare films.", "On average over the 15 of our bare GeO2 films that had both, one-shot HSE06 differs from self-consistent HSE06 by 0.5% in the energy for each area, +0.01 eV (+0.1%) in the ionisation energy and -0.02 eV (-0.6%) in the gap."], "thickness_at_the_crystal's_density_nm": 1.44, "r²SCAN+rVV10_phase": "Of the 72 bonds that its middle has as cut, it has broken 0, and it has made 0 new. As vectors they lie 0.03 Å from the crystal's. The coordination there is 6.0. So it keeps its phase.", "energies": {"about": "The film's energy over that of its crystal and the gases, for the area of its two faces, so it's their mean. The cell takes up 2 O2, as free molecules at 0 K.", "surface_energy_J_per_m2": {"r²SCAN+rVV10": 2.399, "r²SCAN": 2.201, "PBEsol": 1.916, "LDA": 2.03, "one-shot HSE06": 2.103, "spread_as_percent_of_the_main_value": 20}, "the_compound's_usual_phase": "rutile (P4₂/mnm)", "the_film's_energy_over_that_phase's_crystal_and_the_gases_meV_per_cation": {"r²SCAN+rVV10": 578.0, "r²SCAN": 530.4, "PBEsol": 461.7, "LDA": 489.0, "one-shot HSE06": 506.8}, "coverage": "4.32 × (O added as a peroxide) per nm²", "energy_of_the_change_from_the_bare_film_eV": {"for": "each (O added as a peroxide)", "r²SCAN+rVV10": 0.484, "r²SCAN": 0.593, "PBEsol": 0.446, "LDA": 0.124, "one-shot HSE06": 0.725, "methods_agree_on_the_sign": "yes"}}, "r²SCAN+rVV10_stress": {"about": "The film's stress beyond its crystal's, as the mean of its two faces. It's positive where a face would shrink, and x is along the cell's first axis.", "surface_stress_N_per_m": {"xx": -0.2, "yy": -0.62, "xy": 0.44}}, "levels_eV": {"the_top's_vacuum_over_the_bottom's": {"r²SCAN+rVV10": 0.0, "r²SCAN": 0.0, "PBEsol": 0.0, "LDA": 0.0}, "about_the_edges": "Against the vacuum beside each face. The film's own edges are its last filled and first empty levels, wherever in the film they lie. The crystal's edges are those of the bulk, placed by the mean potential at the middle layers' cations, so they leave out surface states and confinement.", "the_film's_own_edges": {"r²SCAN+rVV10": {"top": {"ionisation_energy": 7.61, "electron_affinity": 6.34}, "bottom": {"ionisation_energy": 7.61, "electron_affinity": 6.34}, "gap": 1.27}, "one-shot HSE06": {"top": {"ionisation_energy": 8.54, "electron_affinity": 6.03}, "bottom": {"ionisation_energy": 8.54, "electron_affinity": 6.02}, "gap": 2.52}}, "the_crystal's_edges": {"r²SCAN+rVV10": {"top": {"ionisation_energy": 9.08, "electron_affinity": 6.62}, "bottom": {"ionisation_energy": 9.08, "electron_affinity": 6.62}, "gap": 2.46}, "one-shot HSE06": {"top": {"ionisation_energy": 9.98, "electron_affinity": 6.3}, "bottom": {"ionisation_energy": 9.98, "electron_affinity": 6.3}, "gap": 3.68}}, "change_in_the_crystal's_ionisation_energy_from_the_bare_film_as_the_faces'_mean": {"r²SCAN+rVV10": 1.33, "one-shot HSE06": 1.33, "methods_agree_on_the_sign": "yes"}, "a_triplet's_energy_over_this_state_in_r²SCAN+rVV10": "about 2.6. "}, "r²SCAN+rVV10_structure": {"about": "Coordinations are Hoppe's effective ones, with their weighted bond lengths. An anion's charge is Bader's, with its hydrogens'. A face's anions are those down to 1.2 Å under its outer layer of cations.", "space_group_within_0.05_A": "P-1", "its_cut_leaves_two_like_faces": true, "the_crystal": {"coordination": 6.0, "bond_A": 1.887, "bader_charge_e": 2.59, "anions": ["8 O on 3 cations at 1.89 Å, -1.30 e"]}, "layers_of_cations_from_the_top": {"coordination": [4.5, 6.0, 6.0, 6.0, 6.0, 4.5], "bond_A": [1.827, 1.886, 1.887, 1.887, 1.886, 1.827], "bader_charge_e": [2.47, 2.58, 2.59, 2.59, 2.58, 2.47]}, "spacings_between_them_A": [2.454, 2.407, 2.408, 2.407, 2.454], "their_changes_from_the_crystal's_percent": [1.9, 0.0, 0.0, 0.0, 1.9], "each_face's_anions_and_any_foreign_ones_inside": {"top": ["3 O on 2 cations at 1.77 Å, -1.19 e", "3 O on 3 cations at 1.90 Å, -1.28 e", "4 O of a peroxide on 1 cation at 1.83 Å, -0.61 e"], "bottom": ["3 O on 2 cations at 1.77 Å, -1.19 e", "3 O on 3 cations at 1.90 Å, -1.28 e", "4 O of a peroxide on 1 cation at 1.83 Å, -0.61 e"]}, "cell_A": [[8.808, 0.0, 0.0], [0.0, 5.259, 0.0], [0.0, 0.0, 29.2]], "fractional_positions": {"O": "0.7991 0.6418 0.7596; 0.8552 0.8999 0.7560; 0.6130 0.2876 0.7366; 0.0793 0.2380 0.7359; 0.1567 0.7402 0.7349; 0.4863 0.7589 0.7205; 0.3353 0.2033 0.6853; 0.3910 0.6823 0.6814; 0.8500 0.1931 0.6800; 0.9040 0.6892 0.6782; 0.6511 0.4744 0.6506; 0.1000 0.9651 0.6496; 0.5958 0.9829 0.6482; 0.1477 0.4647 0.6468; 0.4027 0.3962 0.6000; 0.3478 0.8978 0.5993; 0.8476 0.9060 0.5976; 0.9016 0.4081 0.5970; 0.5971 0.6742 0.5674; 0.6535 0.1762 0.5666; 0.1527 0.1717 0.5661; 0.0979 0.6741 0.5656; 0.4029 0.1026 0.5166; 0.3470 0.6020 0.5165; 0.8480 0.6049 0.5156; 0.9032 0.1036 0.5153; 0.5972 0.3754 0.4847; 0.6523 0.8740 0.4843; 0.1533 0.8770 0.4835; 0.0974 0.3764 0.4834; 0.4024 0.8048 0.4343; 0.3476 0.3072 0.4338; 0.8468 0.3026 0.4334; 0.9033 0.8046 0.4326; 0.5988 0.0708 0.4030; 0.6527 0.5728 0.4023; 0.1525 0.5810 0.4007; 0.0977 0.0825 0.4000; 0.3526 0.0140 0.3532; 0.9046 0.4957 0.3518; 0.4004 0.5135 0.3504; 0.8493 0.0042 0.3494; 0.5964 0.7894 0.3218; 0.6504 0.2854 0.3199; 0.1093 0.7962 0.3186; 0.1650 0.2752 0.3147; 0.0142 0.7197 0.2794; 0.3436 0.7383 0.2650; 0.4210 0.2406 0.2640; 0.8874 0.1908 0.2634; 0.6450 0.5785 0.2440; 0.7015 0.8364 0.2404", "Ge": "0.0052 0.9467 0.7133; 0.7630 0.4720 0.7074; 0.1936 0.4576 0.7074; 0.5157 0.0806 0.7027; 0.5013 0.6852 0.6249; 0.2457 0.1788 0.6239; 0.7565 0.1944 0.6234; 0.9996 0.6957 0.6224; 0.4999 0.3884 0.5422; 0.2505 0.8877 0.5411; 0.7495 0.8906 0.5410; 0.0003 0.3882 0.5405; 0.5000 0.0909 0.4594; 0.7508 0.5884 0.4589; 0.2498 0.5914 0.4588; 0.0005 0.0907 0.4578; 0.5008 0.7831 0.3775; 0.7438 0.2845 0.3765; 0.2546 0.2999 0.3761; 0.9990 0.7935 0.3751; 0.9846 0.3981 0.2973; 0.7374 0.0064 0.2926; 0.3067 0.0211 0.2926; 0.4951 0.5318 0.2866"}}, "run_times": ["a crystal's r²SCAN+rVV10 relaxation in VASP, with steps from PET-MAD (6 atoms): 347 s on 16 vCPUs (AMD EPYC).", "a search of the faces with the learned potential PET-MAD, 5 runs (36 to 76 atoms): 97 to 343 s each on 16 vCPUs (AMD EPYC, Intel Xeon).", "a film's r²SCAN+rVV10 relaxation in VASP, with steps from PET-MAD, 3 runs (36 atoms): 451 to 1,092 s each on 16 vCPUs (Intel Xeon).", "a film's r²SCAN+rVV10 relaxation in VASP, with steps from PET-MAD, 3 runs (76 atoms): 1,679 to 2,304 s each on 32 vCPUs (AMD EPYC).", "relaxations with the learned potential PET-MAD, 3 runs (36 to 76 atoms): 35 to 52 s each on 8 vCPUs (AMD EPYC, Intel Xeon).", "a film's single points in VASP, in r²SCAN+rVV10, r²SCAN, PBEsol and the LDA, with Bader's charges by critic2 (76 atoms): 1,791 s on 32 vCPUs (AMD EPYC).", "a film's r²SCAN+rVV10 single point in VASP, as a triplet (76 atoms): 1,789 s on 32 vCPUs (AMD EPYC).", "a film's one-shot HSE06 single point in VASP, after one in r²SCAN+rVV10 (76 atoms): 3,334 s on 32 vCPUs (Intel Xeon).", "a crystal's single points in VASP, in r²SCAN+rVV10, r²SCAN, PBEsol and the LDA, with Bader's charges by critic2, 2 runs (6 to 12 atoms): 152 to 303 s each on 8 vCPUs (AMD EPYC, Intel Xeon).", "a crystal's one-shot HSE06 single point in VASP, after one in r²SCAN+rVV10, 3 runs (6 to 12 atoms): 217 to 763 s each on 16 vCPUs (AMD EPYC, Intel Xeon).", "a crystal's single points in VASP, in r²SCAN+rVV10, r²SCAN, PBEsol and the LDA, with Bader's charges by critic2 (6 atoms): 267 s on 16 vCPUs (AMD EPYC).", "a film's single points in VASP, in r²SCAN+rVV10, r²SCAN, PBEsol and the LDA, with Bader's charges by critic2 (36 atoms): 723 s on 16 vCPUs (Intel Xeon).", "a film's one-shot HSE06 single point in VASP, after one in r²SCAN+rVV10 (36 atoms): 1,632 s on 16 vCPUs (AMD EPYC).", "a molecule's r²SCAN+rVV10 relaxation in VASP, with steps from PET-MAD, and its single points in the other functionals (2 atoms): 832 s on 16 vCPUs (AMD EPYC)."]}